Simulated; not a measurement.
{"formula": "K2Na3H5", "space_group": "C2/m", "property": "electric field gradients and quadrupole couplings", "method": {"name": "r²SCAN", "program": "dft", "known_error": "In our tests on 74 crystals, 83 quadrupole couplings of various elements lay typically 10% from the measured ones, and within 25% four times in five, though small ones can be far off."}, "notes": ["The gradients are for atoms at rest. Vzz is the tensor's principal value of largest size. A coupling is the size of eQVzz/h, for the isotope's tabulated quadrupole moment Q (Stone, IAEA, INDC(NDS)-0833, 2021). A site's number counts its element's sites in the structure's order.", "Our tests had no ²H.", "The remaining notes are on the crystal's structure and ground state.", "The gap in r²SCAN is typically 20 to 30% too narrow, by our tests."], "caution": "Some of these results are doubtful; see the notes after them.", "structure": {"cell": {"a": 12.6, "b": 3.673, "c": 9.089, "beta": 124.65}, "sites": [["K", "4i", 0.1756, 0, 0.7667], ["Na", "2a", 0, 0, 0], ["Na", "4i", 0.3883, 0, 0.6263], ["H", "2d", 0, 0.5, 0.5], ["H", "4i", 0.1885, 0, 0.3161], ["H", "4i", 0.4139, 0, 0.0872]], "relaxed_in": "r²SCAN", "starting_structure": "a calculated one from the Alexandria database"}, "values": {"sites": {"K": {"Vzz_1e21_V_per_m2": -0.69, "asymmetry": 0.24, "isotope": "39K", "quadrupole_coupling_size_MHz": 1.01, "highest_NQR_line_MHz": 0.511}, "Na1": {"Vzz_1e21_V_per_m2": 0.32, "asymmetry": 0.89, "Vzz_axis": "at 48° to the line to its nearest atom, an H", "isotope": "23Na", "quadrupole_coupling_size_MHz": 0.807, "highest_NQR_line_MHz": 0.453}, "Na2": {"Vzz_1e21_V_per_m2": 0.36, "asymmetry": 0.89, "Vzz_axis": "along b", "isotope": "23Na", "quadrupole_coupling_size_MHz": 0.901, "highest_NQR_line_MHz": 0.506}, "H1": {"Vzz_1e21_V_per_m2": 0.146, "asymmetry": 0.24, "isotope": "2H", "quadrupole_coupling_size_MHz": 0.01, "highest_NQR_line_MHz": 0.008}, "H2": {"Vzz_1e21_V_per_m2": 0.059, "asymmetry": 0.16, "isotope": "2H", "quadrupole_coupling_size_MHz": 0.0041, "highest_NQR_line_MHz": 0.0032}, "H3": {"Vzz_1e21_V_per_m2": 0.037, "asymmetry": 0.0, "isotope": "2H", "quadrupole_coupling_size_MHz": 0.0026, "highest_NQR_line_MHz": 0.0019}}}, "ground_state": {"method": "r²SCAN", "program": "dft", "energy_above_hull_meV_per_atom": 19, "magnetic_order": "none"}, "notes_on_the_results": {"notes": ["Where the asymmetry is near 1, Vzz's sign and axis say little."]}, "run_times": {"this_property": ["r²SCAN single point with electric field gradients (10 atoms, 240 k-points): 10 s on 4 vCPUs (Intel Xeon)."]}}